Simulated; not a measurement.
{"material": "amorphous Al₂Mg₂O₅ on Si", "family": "amorphous insulators on silicon, germanium and other cubic channels", "design": {"channel": "Si", "host": "Al", "guest": "Mg", "share": 0.5, "nitrogen": 0}, "what": "one periodic stack of amorphous Al₂Mg₂O₅ and Si(001), with two interfaces", "formula": "Al32Mg32O96Si88", "method": "A stack is periodic, with two abrupt interfaces on Si(001), and has no native oxide, interlayer, hydrogen or fixed charge. The insulator has just enough extra anions to take the electrons of the faces' cut bonds. The insulator was melted and quenched between the faces by the learned potential PET-MAD, with every mass set to 25 u, under restraints that keep the channel whole, its back bonds free of anions, the anions apart and the film unpolarised. Then r²SCAN relaxed it for up to about eight steps at one k-point, with the channel's inner planes held, and lined up the two sides by the potentials at their atoms. The insulator's edges are medians over 6 cells of the glass alone, which PET-MAD quenched and r²SCAN relaxed. They are from PBE0 with 1/ε∞ of exact exchange, in one snapshot of PET-MAD's zero-point and 300 K vibrations. The channel's edges are HSE06's at r²SCAN's lattice, with the valence edge raised as spin–orbit coupling raises r²SCAN's. The code is our DFT code, but for the channel's lattice and spin–orbit shift and the glass's ε∞, which are VASP's.", "check_against_measurements": {"summary": "This method failed its check, against internal photoemission from one group on 12 channels and photoemission from seven groups on silicon. Between channels, a change in the insulator's conduction edge over the channel's valence edge was 0.68 eV off (root mean square), where 0.5 was allowed and predicting no change gives 0.70. A change of insulator was 0.69 eV off for electrons, against 0.64, and 0.87 for holes, against 0.92. Without silica, both were about twice as far off as predicting no change. Against internal photoemission, the conduction edges of insulators other than silica lay 0.5 eV too low on silicon, on average, and 0.5 eV too high on germanium. Barriers for holes were 0.7 eV too high on average, and Al₂O₃'s and HfO₂'s on silicon 0.9 to 2.3 eV too high. Nine of the alloy channels weren't compared, SiGe among them. The channel's gap, which the barrier for electrons subtracts, is unchecked, as are the density, the permittivity and the bonds.", "properties": {}}, "caveats": ["The potential feels no long-range field, and it sets where the ions near the interface end up, and so the interface's dipole. Melting eight pairs again in r²SCAN moved their mean barriers by up to 0.7 eV, and the standard errors leave that out.", "A stack has a gap if r²SCAN gives it over 0.3 eV at its one k-point. The others are averaged in, and the mean is unsound if they are the majority.", "By our own rule, a cell is partly crystallised if its cations' strongest Bragg peak is over half a perfect crystal's. Glassy ones have 0.15 to 0.4 of it, and some lie between.", "The hybrid's gaps of these glasses can miss those of real films by about 2 eV either way. Silica's is 9.9 eV against a measured 8.9 (Afanas'ev and Stesmans, 2000)."], "against_photoemission": "This very pair wasn't compared. In the check's Al₂O₃ on Si, the insulator's conduction edge over the channel's valence edge is 1.37 eV below the median of 4 series of measurements (whose values span 0.6 eV), and the barrier for holes is 1.87 eV above the median of 6 series of measurements (whose values span 1.0 eV). In the check's Al₂Hf₂O₇ on Si, the insulator's conduction edge over the channel's valence edge is 0.76 eV below one group's measured value, and the barrier for holes is 1.77 eV above one group's measured value. In the check's AlLaO₃ on Si, the insulator's conduction edge over the channel's valence edge is within 0.1 eV of one group's measured value, and the barrier for holes is 0.36 eV above what follows from that group's gap of the insulator. In the check's MgO on Si, the insulator's conduction edge over the channel's valence edge is 0.80 eV below one group's measured value, and the barrier for holes is 0.31 eV above what follows from that group's gap of the insulator. This design may miss by another amount.", "this_stack": {"electron_barrier_ev": 1.269, "hole_barrier_ev": 4.207, "r2scan_gap_at_one_k_point_ev": 1.126}, "mean_of_all_stacks": {"electron_barrier_ev": 1.534, "hole_barrier_ev": 3.94, "percent_with_a_gap": 100.0}, "partly_crystallised": false, "strongest_bragg_peak_of_the_cations": 0.346, "mean_atom_of_the_channel_faces": {"bonds_to_insulator_anions": 2.0, "bonds_to_insulator_cations": 0.0, "bonds_along_the_face": 0.0, "share_with_under_four_bonds": 0.0}, "largest_force_left_ev_angstrom": 0.12, "quench_ps": 13.8, "structure_from_learned_potential": {"lattice_angstrom": [[10.88, 0.0, 0.0], [0.0, 10.88, 0.0], [0.0, 0.0, 32.179]], "sites_fractional": [["Si", 0.9658, 0.979, 0.4249], ["Si", 0.2788, 0.266, 0.4229], ["Si", 0.012, 0.5188, 0.4225], ["Si", 0.2217, 0.7221, 0.4206], ["Si", 0.5095, 0.0217, 0.4294], ["Si", 0.7287, 0.2203, 0.4292], ["Si", 0.4814, 0.4803, 0.4228], ["Si", 0.7699, 0.761, 0.4229], ["Si", 0.1248, 0.3722, 0.3825], ["Si", 0.3787, 0.1219, 0.381], ["Si", 0.1193, 0.8773, 0.3832], ["Si", 0.3714, 0.6199, 0.3802], ["Si", 0.6291, 0.3709, 0.3845], ["Si", 0.8655, 0.1209, 0.3817], ["Si", 0.618, 0.8731, 0.3857], ["Si", 0.8741, 0.6241, 0.379], ["Si", 0.9966, 0.2473, 0.3402], ["Si", 0.2479, 0.9984, 0.3398], ["Si", 0.0006, 0.7515, 0.3381], ["Si", 0.2473, 0.4959, 0.3379], ["Si", 0.5032, 0.2503, 0.3391], ["Si", 0.7423, 0.9957, 0.3393], ["Si", 0.4977, 0.7503, 0.34], ["Si", 0.7483, 0.4959, 0.3392], ["Si", 0.125, 0.125, 0.2958], ["Si", 0.375, 0.375, 0.2958], ["Si", 0.125, 0.625, 0.2958], ["Si", 0.375, 0.875, 0.2958], ["Si", 0.625, 0.125, 0.2958], ["Si", 0.875, 0.375, 0.2958], ["Si", 0.625, 0.625, 0.2958], ["Si", 0.875, 0.875, 0.2958], ["Si", 0.0, 0.0, 0.2536], ["Si", 0.25, 0.25, 0.2536], ["Si", 0.0, 0.5, 0.2536], ["Si", 0.25, 0.75, 0.2536], ["Si", 0.5, 0.0, 0.2536], ["Si", 0.75, 0.25, 0.2536], ["Si", 0.5, 0.5, 0.2536], ["Si", 0.75, 0.75, 0.2536], ["Si", 0.125, 0.375, 0.2113], ["Si", 0.375, 0.125, 0.2113], ["Si", 0.125, 0.875, 0.2113], ["Si", 0.375, 0.625, 0.2113], ["Si", 0.625, 0.375, 0.2113], ["Si", 0.875, 0.125, 0.2113], ["Si", 0.625, 0.875, 0.2113], ["Si", 0.875, 0.625, 0.2113], ["Si", 0.0, 0.25, 0.169], ["Si", 0.25, 0.0, 0.169], ["Si", 0.0, 0.75, 0.169], ["Si", 0.25, 0.5, 0.169], ["Si", 0.5, 0.25, 0.169], ["Si", 0.75, 0.0, 0.169], ["Si", 0.5, 0.75, 0.169], ["Si", 0.75, 0.5, 0.169], ["Si", 0.125, 0.125, 0.1268], ["Si", 0.375, 0.375, 0.1268], ["Si", 0.125, 0.625, 0.1268], ["Si", 0.375, 0.875, 0.1268], ["Si", 0.625, 0.125, 0.1268], ["Si", 0.875, 0.375, 0.1268], ["Si", 0.625, 0.625, 0.1268], ["Si", 0.875, 0.875, 0.1268], ["Si", 0.996, 0.0011, 0.0824], ["Si", 0.2484, 0.2483, 0.0848], ["Si", 0.996, 0.5047, 0.0865], ["Si", 0.2513, 0.7518, 0.0862], ["Si", 0.496, 0.0047, 0.0811], ["Si", 0.7434, 0.2523, 0.0836], ["Si", 0.5014, 0.5056, 0.0846], ["Si", 0.7485, 0.7517, 0.081], ["Si", 0.1152, 0.373, 0.0474], ["Si", 0.371, 0.1396, 0.0368], ["Si", 0.1269, 0.8678, 0.0427], ["Si", 0.3789, 0.6351, 0.0432], ["Si", 0.6201, 0.3832, 0.0404], ["Si", 0.864, 0.1263, 0.0406], ["Si", 0.6174, 0.875, 0.0375], ["Si", 0.8828, 0.6247, 0.0398], ["Si", 0.9776, 0.2722, 0.0022], ["Si", 0.26, 0.9853, 0.0014], ["Si", 0.0476, 0.7067, 0.9985], ["Si", 0.2454, 0.5014, 0.0117], ["Si", 0.4565, 0.3112, 0.9966], ["Si", 0.7409, 0.0013, 0.9957], ["Si", 0.4693, 0.7719, 0.9923], ["Si", 0.7746, 0.4806, 0.0], ["O", 0.8721, 0.2891, 0.8213], ["O", 0.4313, 0.5056, 0.567], ["O", 0.3769, 0.3761, 0.4335], ["Mg", 0.119, 0.3555, 0.4866], ["O", 0.2581, 0.8221, 0.9035], ["O", 0.3722, 0.8928, 0.9826], ["O", 0.253, 0.2895, 0.5608], ["Al", 0.0628, 0.5154, 0.5642], ["O", 0.1766, 0.4962, 0.5222], ["Mg", 0.7773, 0.6418, 0.7734], ["O", 0.9239, 0.438, 0.5686], ["O", 0.4171, 0.8564, 0.6032], ["O", 0.944, 0.1738, 0.8916], ["Mg", 0.3166, 0.6027, 0.7375], ["Mg", 0.9439, 0.5728, 0.6804], ["Al", 0.9262, 0.2919, 0.7078], ["O", 0.7263, 0.7956, 0.8027], ["O", 0.8524, 0.4659, 0.8899], ["Al", 0.2286, 0.7356, 0.8574], ["O", 0.643, 0.0171, 0.5874], ["O", 0.6786, 0.0628, 0.7897], ["Al", 0.573, 0.1548, 0.926], ["Mg", 0.8438, 0.139, 0.7883], ["Al", 0.4765, 0.8162, 0.7113], ["Mg", 0.4159, 0.9105, 0.8118], ["Mg", 0.1631, 0.688, 0.5107], ["O", 0.6541, 0.0748, 0.9624], ["Mg", 0.3412, 0.1816, 0.7712], ["Mg", 0.8144, 0.2967, 0.8797], ["O", 0.6714, 0.1244, 0.681], ["O", 0.0069, 0.2559, 0.5177], ["Mg", 0.055, 0.2344, 0.8424], ["O", 0.784, 0.9505, 0.8731], ["O", 0.7938, 0.2476, 0.4753], ["Al", 0.7531, 0.9899, 0.6731], ["O", 0.5508, 0.3967, 0.6998], ["O", 0.1887, 0.5051, 0.5999], ["Mg", 0.68, 0.3016, 0.666], ["Mg", 0.9943, 0.7612, 0.609], ["Al", 0.9342, 0.8398, 0.73], ["O", 0.0157, 0.8446, 0.7772], ["O", 0.8079, 0.2429, 0.7416], ["Al", 0.2892, 0.4455, 0.5601], ["Mg", 0.8809, 0.2965, 0.6047], ["O", 0.7102, 0.4778, 0.7663], ["Mg", 0.8696, 0.8325, 0.9242], ["Mg", 0.5022, 0.5521, 0.6697], ["O", 0.7188, 0.549, 0.9602], ["Mg", 0.831, 0.6449, 0.5646], ["Mg", 0.6037, 0.4656, 0.5772], ["O", 0.2619, 0.0562, 0.5653], ["Mg", 0.5716, 0.1763, 0.8262], ["O", 0.0215, 0.9584, 0.9032], ["Al", 0.6767, 0.9131, 0.7688], ["O", 0.4848, 0.7372, 0.942], ["Mg", 0.4033, 0.8263, 0.4986], ["O", 0.3281, 0.516, 0.6802], ["O", 0.6167, 0.1238, 0.4409], ["O", 0.5326, 0.5279, 0.4663], ["Al", 0.56, 0.427, 0.7569], ["O", 0.5892, 0.6114, 0.6182], ["O", 0.0209, 0.6657, 0.5554], ["Mg", 0.1928, 0.8244, 0.6743], ["Mg", 0.3317, 0.4689, 0.8243], ["O", 0.8525, 0.3504, 0.6639], ["Mg", 0.4146, 0.9058, 0.9183], ["O", 0.2717, 0.763, 0.4653], ["Al", 0.8507, 0.4048, 0.782], ["O", 0.3898, 0.3216, 0.8602], ["Mg", 0.6133, 0.1712, 0.7369], ["Al", 0.6888, 0.706, 0.6493], ["Al", 0.1164, 0.9506, 0.7994], ["O", 0.05, 0.1833, 0.6955], ["O", 0.4376, 0.9936, 0.4737], ["O", 0.1345, 0.883, 0.6147], ["O", 0.8969, 0.6845, 0.7282], ["O", 0.4613, 0.1097, 0.6245], ["O", 0.9867, 0.0454, 0.4692], ["O", 0.0981, 0.6682, 0.6605], ["O", 0.038, 0.926, 0.6988], ["O", 0.9048, 0.5497, 0.8042], ["O", 0.3443, 0.4111, 0.986], ["Al", 0.1304, 0.4165, 0.7698], ["O", 0.1515, 0.5985, 0.9874], ["Al", 0.3877, 0.0811, 0.675], ["O", 0.2507, 0.3261, 0.7505], ["O", 0.1812, 0.0068, 0.9569], ["O", 0.9931, 0.0552, 0.8198], ["O", 0.402, 0.0925, 0.8233], ["O", 0.4259, 0.1686, 0.7175], ["O", 0.8342, 0.9104, 0.9741], ["Al", 0.1875, 0.5353, 0.6536], ["O", 0.2806, 0.7822, 0.5447], ["O", 0.6694, 0.299, 0.6022], ["O", 0.0456, 0.1972, 0.613], ["Al", 0.3428, 0.1863, 0.5918], ["O", 0.534, 0.7307, 0.5226], ["O", 0.0872, 0.4177, 0.6696], ["O", 0.7155, 0.5317, 0.5322], ["O", 0.0279, 0.7638, 0.9513], ["O", 0.8656, 0.0099, 0.6346], ["O", 0.1873, 0.0577, 0.7656], ["O", 0.5432, 0.2815, 0.7797], ["O", 0.8722, 0.8652, 0.4349], ["Mg", 0.3628, 0.3386, 0.6999], ["O", 0.6409, 0.2341, 0.8826], ["Al", 0.536, 0.9436, 0.6252], ["O", 0.1709, 0.5716, 0.7677], ["O", 0.9826, 0.3952, 0.7462], ["Mg", 0.0408, 0.0247, 0.6388], ["Al", 0.9028, 0.1433, 0.5016], ["Mg", 0.8533, 0.4054, 0.5095], ["Al", 0.0827, 0.1218, 0.923], ["Al", 0.2674, 0.8958, 0.5824], ["O", 0.3256, 0.764, 0.7121], ["Mg", 0.0386, 0.6688, 0.7903], ["Al", 0.4853, 0.6739, 0.8887], ["O", 0.7883, 0.924, 0.7255], ["Mg", 0.5198, 0.3813, 0.8951], ["O", 0.673, 0.8678, 0.6463], ["O", 0.7308, 0.6933, 0.4647], ["O", 0.7652, 0.7194, 0.8921], ["Mg", 0.3637, 0.1346, 0.5073], ["O", 0.1861, 0.1567, 0.8814], ["O", 0.439, 0.0816, 0.9065], ["Al", 0.8027, 0.9715, 0.583], ["O", 0.857, 0.088, 0.5498], ["O", 0.8727, 0.3717, 0.986], ["O", 0.5837, 0.5455, 0.888], ["Mg", 0.9946, 0.516, 0.8552], ["Al", 0.9193, 0.0282, 0.8684], ["O", 0.4763, 0.9446, 0.6783], ["O", 0.2411, 0.2232, 0.4702], ["O", 0.4366, 0.5183, 0.7734], ["O", 0.2363, 0.0225, 0.6759], ["O", 0.5842, 0.6969, 0.6957], ["Al", 0.1305, 0.8706, 0.9297], ["O", 0.9706, 0.4543, 0.4657], ["O", 0.8435, 0.8214, 0.5754], ["Al", 0.1319, 0.0538, 0.7154], ["O", 0.2884, 0.2493, 0.6455], ["Al", 0.6234, 0.6235, 0.4968], ["O", 0.2402, 0.8629, 0.8212], ["Al", 0.7392, 0.5662, 0.9067], ["Al", 0.3435, 0.1672, 0.8697], ["Mg", 0.4527, 0.6911, 0.5743], ["O", 0.1249, 0.3923, 0.8254], ["Al", 0.6982, 0.8225, 0.8564], ["O", 0.8391, 0.6535, 0.6379], ["Al", 0.1278, 0.2707, 0.6528], ["O", 0.058, 0.2184, 0.9648], ["O", 0.0869, 0.6694, 0.8516], ["Mg", 0.1113, 0.1752, 0.5573], ["O", 0.5299, 0.8221, 0.8645], ["O", 0.5118, 0.2899, 0.9496], ["Al", 0.5864, 0.1668, 0.5869], ["O", 0.4688, 0.2004, 0.5526], ["O", 0.3527, 0.628, 0.8602], ["O", 0.52, 0.8781, 0.7608], ["O", 0.1128, 0.625, 0.4382]]}, "structure_after_r2scan": {"lattice_angstrom": [[10.88, 0.0, 0.0], [0.0, 10.88, 0.0], [0.0, 0.0, 32.179]], "sites_fractional": [["Si", 0.9668, 0.9807, 0.4239], ["Si", 0.2815, 0.2692, 0.4217], ["Si", 0.0134, 0.5223, 0.4214], ["Si", 0.2241, 0.7245, 0.4193], ["Si", 0.511, 0.0246, 0.4278], ["Si", 0.7302, 0.2216, 0.4278], ["Si", 0.4839, 0.4829, 0.4217], ["Si", 0.7717, 0.7628, 0.4218], ["Si", 0.1252, 0.3739, 0.3824], ["Si", 0.3793, 0.1241, 0.3802], ["Si", 0.1215, 0.8798, 0.383], ["Si", 0.3728, 0.6214, 0.3796], ["Si", 0.6313, 0.3731, 0.3841], ["Si", 0.8669, 0.1222, 0.381], ["Si", 0.6179, 0.8738, 0.3857], ["Si", 0.8746, 0.6258, 0.3783], ["Si", 0.9976, 0.2483, 0.3398], ["Si", 0.2491, 0.9995, 0.3392], ["Si", 0.0021, 0.753, 0.3378], ["Si", 0.2483, 0.4967, 0.3376], ["Si", 0.505, 0.2518, 0.3387], ["Si", 0.7427, 0.996, 0.3391], ["Si", 0.4989, 0.7511, 0.3394], ["Si", 0.7494, 0.4971, 0.3385], ["Si", 0.125, 0.125, 0.2958], ["Si", 0.375, 0.375, 0.2958], ["Si", 0.125, 0.625, 0.2958], ["Si", 0.375, 0.875, 0.2958], ["Si", 0.625, 0.125, 0.2958], ["Si", 0.875, 0.375, 0.2958], ["Si", 0.625, 0.625, 0.2958], ["Si", 0.875, 0.875, 0.2958], ["Si", 0.0, 0.0, 0.2536], ["Si", 0.25, 0.25, 0.2536], ["Si", 0.0, 0.5, 0.2536], ["Si", 0.25, 0.75, 0.2536], ["Si", 0.5, 0.0, 0.2536], ["Si", 0.75, 0.25, 0.2536], ["Si", 0.5, 0.5, 0.2536], ["Si", 0.75, 0.75, 0.2536], ["Si", 0.125, 0.375, 0.2113], ["Si", 0.375, 0.125, 0.2113], ["Si", 0.125, 0.875, 0.2113], ["Si", 0.375, 0.625, 0.2113], ["Si", 0.625, 0.375, 0.2113], ["Si", 0.875, 0.125, 0.2113], ["Si", 0.625, 0.875, 0.2113], ["Si", 0.875, 0.625, 0.2113], ["Si", 0.0, 0.25, 0.169], ["Si", 0.25, 0.0, 0.169], ["Si", 0.0, 0.75, 0.169], ["Si", 0.25, 0.5, 0.169], ["Si", 0.5, 0.25, 0.169], ["Si", 0.75, 0.0, 0.169], ["Si", 0.5, 0.75, 0.169], ["Si", 0.75, 0.5, 0.169], ["Si", 0.125, 0.125, 0.1268], ["Si", 0.375, 0.375, 0.1268], ["Si", 0.125, 0.625, 0.1268], ["Si", 0.375, 0.875, 0.1268], ["Si", 0.625, 0.125, 0.1268], ["Si", 0.875, 0.375, 0.1268], ["Si", 0.625, 0.625, 0.1268], ["Si", 0.875, 0.875, 0.1268], ["Si", 0.9973, 0.9994, 0.0823], ["Si", 0.2497, 0.247, 0.085], ["Si", 0.9979, 0.5029, 0.0864], ["Si", 0.2529, 0.7506, 0.086], ["Si", 0.4976, 0.0024, 0.0811], ["Si", 0.7456, 0.25, 0.0834], ["Si", 0.5037, 0.5039, 0.0845], ["Si", 0.7504, 0.7502, 0.0812], ["Si", 0.1173, 0.3707, 0.0473], ["Si", 0.3733, 0.1377, 0.0369], ["Si", 0.1283, 0.866, 0.0421], ["Si", 0.381, 0.6332, 0.0431], ["Si", 0.6227, 0.3813, 0.0401], ["Si", 0.8671, 0.1239, 0.0401], ["Si", 0.6203, 0.8726, 0.0373], ["Si", 0.8851, 0.6238, 0.0394], ["Si", 0.9817, 0.2691, 0.002], ["Si", 0.2639, 0.9827, 0.0015], ["Si", 0.052, 0.7031, 0.9983], ["Si", 0.2483, 0.4983, 0.0118], ["Si", 0.4589, 0.3081, 0.9967], ["Si", 0.7452, 0.9979, 0.9955], ["Si", 0.4725, 0.7694, 0.9926], ["Si", 0.7791, 0.4773, 0.9998], ["O", 0.875, 0.2838, 0.8205], ["O", 0.4362, 0.506, 0.5649], ["O", 0.3798, 0.3785, 0.4327], ["Mg", 0.1212, 0.3578, 0.4842], ["O", 0.2643, 0.8193, 0.9028], ["O", 0.3758, 0.89, 0.9824], ["O", 0.2585, 0.289, 0.5592], ["Al", 0.0667, 0.514, 0.5629], ["O", 0.1809, 0.4956, 0.5206], ["Mg", 0.7846, 0.6373, 0.771], ["O", 0.9283, 0.436, 0.5675], ["O", 0.4216, 0.8552, 0.6024], ["O", 0.9521, 0.1705, 0.8906], ["Mg", 0.3225, 0.5982, 0.7361], ["Mg", 0.9533, 0.5759, 0.6775], ["Al", 0.9304, 0.2836, 0.707], ["O", 0.7342, 0.7905, 0.8015], ["O", 0.8583, 0.4627, 0.8884], ["Al", 0.2362, 0.7329, 0.8567], ["O", 0.6484, 0.0164, 0.5863], ["O", 0.6845, 0.0574, 0.7895], ["Al", 0.578, 0.151, 0.9258], ["Mg", 0.85, 0.1332, 0.7875], ["Al", 0.4842, 0.8124, 0.7104], ["Mg", 0.4243, 0.9077, 0.8109], ["Mg", 0.1681, 0.6872, 0.5094], ["O", 0.6587, 0.0706, 0.962], ["Mg", 0.3496, 0.1796, 0.7701], ["Mg", 0.8208, 0.2926, 0.8797], ["O", 0.6734, 0.1198, 0.6788], ["O", 0.0118, 0.2579, 0.5159], ["Mg", 0.0621, 0.2311, 0.8418], ["O", 0.7924, 0.9459, 0.8718], ["O", 0.7959, 0.2491, 0.474], ["Al", 0.7583, 0.987, 0.672], ["O", 0.5576, 0.3937, 0.6985], ["O", 0.1938, 0.5036, 0.5982], ["Mg", 0.6855, 0.2969, 0.6647], ["Mg", 0.0029, 0.7645, 0.6065], ["Al", 0.9411, 0.838, 0.7288], ["O", 0.0231, 0.8416, 0.7758], ["O", 0.8134, 0.2282, 0.7393], ["Al", 0.2942, 0.445, 0.5583], ["Mg", 0.8851, 0.2915, 0.6028], ["O", 0.7189, 0.4716, 0.7647], ["Mg", 0.8755, 0.8306, 0.9235], ["Mg", 0.5093, 0.55, 0.669], ["O", 0.7247, 0.5438, 0.9593], ["Mg", 0.8365, 0.6507, 0.563], ["Mg", 0.6084, 0.4658, 0.576], ["O", 0.2672, 0.0562, 0.5639], ["Mg", 0.5787, 0.1741, 0.8256], ["O", 0.0286, 0.9551, 0.9027], ["Al", 0.6842, 0.9087, 0.7681], ["O", 0.4908, 0.7357, 0.942], ["Mg", 0.4077, 0.8285, 0.4972], ["O", 0.3347, 0.5133, 0.6784], ["O", 0.6184, 0.1257, 0.4399], ["O", 0.5362, 0.5313, 0.465], ["Al", 0.5673, 0.4227, 0.7558], ["O", 0.5951, 0.6092, 0.6173], ["O", 0.0261, 0.6645, 0.5539], ["Mg", 0.2015, 0.8247, 0.6729], ["Mg", 0.3401, 0.4635, 0.8236], ["O", 0.8586, 0.3412, 0.6625], ["Mg", 0.4206, 0.9024, 0.9185], ["O", 0.2761, 0.7646, 0.464], ["Al", 0.8587, 0.4022, 0.7823], ["O", 0.398, 0.3173, 0.8593], ["Mg", 0.621, 0.1658, 0.7358], ["Al", 0.6951, 0.7038, 0.6482], ["Al", 0.1241, 0.9471, 0.7984], ["O", 0.0586, 0.1813, 0.6934], ["O", 0.4403, 0.996, 0.4724], ["O", 0.1402, 0.886, 0.6131], ["O", 0.9037, 0.6827, 0.7259], ["O", 0.4648, 0.1068, 0.6233], ["O", 0.9862, 0.0462, 0.4686], ["O", 0.1071, 0.67, 0.6577], ["O", 0.0441, 0.925, 0.6977], ["O", 0.9127, 0.5473, 0.8028], ["O", 0.3469, 0.4078, 0.9859], ["Al", 0.1369, 0.4112, 0.7685], ["O", 0.1541, 0.594, 0.9867], ["Al", 0.3967, 0.076, 0.6744], ["O", 0.258, 0.3224, 0.7492], ["O", 0.188, 0.0044, 0.9563], ["O", 0.0016, 0.0514, 0.8191], ["O", 0.4087, 0.0897, 0.8221], ["O", 0.4337, 0.1654, 0.7164], ["O", 0.8398, 0.9089, 0.9732], ["Al", 0.1947, 0.5354, 0.6518], ["O", 0.2851, 0.782, 0.5436], ["O", 0.672, 0.2987, 0.6011], ["O", 0.0517, 0.1985, 0.6114], ["Al", 0.3469, 0.1859, 0.5908], ["O", 0.5387, 0.7329, 0.5215], ["O", 0.092, 0.4207, 0.6684], ["O", 0.7198, 0.5346, 0.5313], ["O", 0.0331, 0.7599, 0.9507], ["O", 0.8715, 0.0104, 0.6337], ["O", 0.1937, 0.0545, 0.7646], ["O", 0.5509, 0.2771, 0.7785], ["O", 0.8739, 0.8667, 0.4338], ["Mg", 0.3696, 0.3347, 0.6986], ["O", 0.6466, 0.2311, 0.8826], ["Al", 0.5425, 0.9412, 0.6241], ["O", 0.1739, 0.5667, 0.7647], ["O", 0.9882, 0.3825, 0.7466], ["Mg", 0.0466, 0.0269, 0.6379], ["Al", 0.9054, 0.1469, 0.5008], ["Mg", 0.8555, 0.4088, 0.5086], ["Al", 0.0897, 0.1187, 0.9226], ["Al", 0.2731, 0.8967, 0.5811], ["O", 0.3335, 0.7598, 0.7105], ["Mg", 0.0463, 0.6658, 0.7891], ["Al", 0.4922, 0.6707, 0.8883], ["O", 0.7939, 0.9208, 0.7243], ["Mg", 0.5254, 0.3774, 0.8954], ["O", 0.6807, 0.865, 0.6443], ["O", 0.7354, 0.6946, 0.4639], ["O", 0.7731, 0.7151, 0.8913], ["Mg", 0.3678, 0.1377, 0.5062], ["O", 0.1934, 0.1543, 0.8809], ["O", 0.4461, 0.077, 0.9052], ["Al", 0.8093, 0.9755, 0.582], ["O", 0.8615, 0.0977, 0.5504], ["O", 0.8766, 0.3682, 0.9854], ["O", 0.5898, 0.5418, 0.8876], ["Mg", 0.001, 0.5152, 0.8545], ["Al", 0.9276, 0.0247, 0.8677], ["O", 0.4854, 0.9403, 0.6773], ["O", 0.245, 0.2244, 0.469], ["O", 0.4435, 0.5139, 0.772], ["O", 0.2455, 0.0186, 0.6754], ["O", 0.5929, 0.6941, 0.6948], ["Al", 0.1368, 0.8671, 0.9295], ["O", 0.9715, 0.4597, 0.465], ["O", 0.8539, 0.8272, 0.5731], ["Al", 0.1394, 0.052, 0.7142], ["O", 0.2926, 0.25, 0.6438], ["Al", 0.6275, 0.6256, 0.4957], ["O", 0.2484, 0.8588, 0.8199], ["Al", 0.7456, 0.5624, 0.9062], ["Al", 0.3506, 0.1632, 0.8689], ["Mg", 0.4554, 0.6912, 0.5726], ["O", 0.1314, 0.3888, 0.8242], ["Al", 0.7067, 0.8176, 0.8553], ["O", 0.8455, 0.6535, 0.6352], ["Al", 0.1325, 0.2737, 0.6514], ["O", 0.0611, 0.215, 0.9641], ["O", 0.0945, 0.6674, 0.8501], ["Mg", 0.116, 0.1763, 0.5556], ["O", 0.5387, 0.8167, 0.8635], ["O", 0.5141, 0.285, 0.9495], ["Al", 0.5903, 0.1655, 0.5861], ["O", 0.4739, 0.2006, 0.5517], ["O", 0.3601, 0.6251, 0.8594], ["O", 0.5276, 0.8752, 0.7598], ["O", 0.1146, 0.6283, 0.4368]]}, "definitions": "The barrier for holes is the channel's valence edge less the insulator's, and that for electrons is the insulator's conduction edge less the channel's. By our own rule, the glass's valence edge passes over one filled level for every 20 anions, which in oxides usually puts it 0.2 to 0.7 eV under the highest, and with nitrogen can put it further. Its conduction edge passes over up to as many empty levels that are spread over fewer than ten atoms.", "run_times": ["r²SCAN and HSE06 on the channel's crystal in our DFT code (8 atoms): 26 s on 16 vCPUs (Intel Xeon).", "melt, quench and vibrations of the glass with PET-MAD, 6 runs (126 atoms): 1,269 to 2,663 s each on 4 vCPUs (AMD EPYC, Intel Xeon).", "r²SCAN relaxation of the glass in our DFT code, 6 runs (126 atoms): 90 to 244 s each on 16 vCPUs (AMD EPYC, Intel Xeon).", "levels of the glass in our DFT code, once with HSE06 and twice with dielectric-dependent PBE0, 6 runs (126 atoms): 185 to 324 s each on 16 vCPUs (AMD EPYC).", "melt and quench of the insulator on the channel with PET-MAD, 10 runs (248 atoms): 1,133 to 1,748 s each on 16 vCPUs (AMD EPYC).", "r²SCAN relaxation of the stack in our DFT code, 10 runs (248 atoms): 90 to 216 s each on 16 vCPUs (AMD EPYC, Intel Xeon)."]}